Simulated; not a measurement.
{"formula": "GdScS3", "space_group": "Pnma", "property": "relaxed structure and ground state", "method": {"name": "RPBE", "program": "dft", "in_general": "The crystal is relaxed with density functional theory in a plane-wave PAW code, using RPBE, a GGA functional, with spin. DFT starts from a learned potential's guess (PET-MAD or PET-OMat) where that lies near the starting structure, and from the starting structure too where the guess goes far. A few collinear magnetic orders are tried wherever a moment survives, and the relaxation keeps the starting symmetry unless such an order lowers it. All this is at 0 K, for perfectly ordered crystals, without zero-point energy, spin–orbit coupling, a Hubbard U or long-range dispersion forces."}, "structure": {"cell": {"a": 7.109, "b": 9.688, "c": 6.519}, "sites": [["Gd", "4c", 0.0972, 0.25, 0.4603], ["Sc", "4a", 0, 0, 0], ["S", "4c", 0.4535, 0.25, 0.6394], ["S", "8d", 0.1872, 0.5697, 0.6812]], "relaxed_in": "RPBE", "starting_structure": "a measured one from the Crystallography Open Database", "before_relaxation": {"space_group": "Pnma", "cell": {"a": 7.036, "b": 9.457, "c": 6.383}, "sites": [["Gd", "4c", 0.0985, 0.25, 0.4626], ["Sc", "4a", 0, 0, 0], ["S", "4c", 0.4553, 0.25, 0.6385], ["S", "8d", 0.1849, 0.5669, 0.6752]]}}, "values": {"volume_Å3_per_atom": 22.45, "density_g_per_cm3": 4.41, "formation_energy_eV_per_atom": -1.93, "band_gap_eV": 1.23, "least_direct_gap_eV": 1.23, "magnetic_order": "antiferromagnetic", "net_spin_moment_μB_per_formula_unit": 0.0, "largest_atomic_spin_moment_μB": 6.9}, "measured": ["Measured at an unlisted temperature: a = 7.036 Å, b = 9.457 Å and c = 6.383 Å (Jin et al., Journal of Solid State Chemistry 182, 1075, 2009; COD 1528608). The relaxed volume is 5.7% larger. In the measured cell, the relaxed fractional coordinates put every atom within 0.05 Å of its measured place."], "notes_on_the_results": {"notes": ["Relaxed GdScS₃: space group Pnma, 20 atoms in the primitive cell, 22.45 Å³ per atom, 4.41 g/cm³", "Neighbours: Gd has 8 S (6 at 2.79 to 2.95 and 2 at 3.48 Å) [1 more S at 4.04 Å]. Sc has 6 S (2 at 2.56 and 4 at 2.61 Å) [ScS₆ octahedron]. S1 has 2 Sc at 2.61 Å and 2 Gd at 2.79 and 2.80 Å. S2 has 2 Sc at 2.56 and 2.61 Å and 3 Gd (1 at 2.83, 1 at 2.95 and 1 at 3.48 Å). The shortest Gd–Sc distance is 3.76 Å.", "Formation energy: −1.930 eV per atom, from ferromagnetic hcp Gd (space group P6_3/mmc), hcp Sc (space group P6_3/mmc, ferromagnetic in RPBE, unlike the real metal) and orthorhombic S₈ (space group Fddd).", "Magnetism: undecided, since the lowest states are too close to rank with confidence. One has a net moment of 3.5 μB per formula unit, and the results here are for another, which is antiferromagnetic, with no net moment. Spins are opposed in all of the Gd–Gd pairs at 4.49 Å and in all at 5.06 Å. The spins form alternating (011) layers, 2.3 to 3.1 Å apart. The pairs that S bridges at over 140° are Gd–S–Gd at 6.23 Å (151°), all parallel. The moments within atomic spheres, whose radii are about 0.4 of each atom's shortest bond and so grow with it, are Gd ±6.90 μB.", "This is the lowest state found from 13 collinear starts. On the structure relaxed from parallel spins, rougher runs with fewer k-points give the states these energies in meV per Gd, by the share of Gd–Gd pairs that are opposed: this order (all at 4.49 Å, all at 5.06 Å, all at 5.19 Å, none at 6.23 Å and none at 7.11 Å), −0.8; all at 4.49 Å, half at 5.06 Å, all at 5.19 Å, half at 6.23 Å and none at 7.11 Å, −0.8; all at 4.49 Å, none at 5.06 Å, all at 5.19 Å, all at 6.23 Å and none at 7.11 Å, −0.7; none at 4.49 Å, all at 5.06 Å, none at 5.19 Å, all at 6.23 Å and none at 7.11 Å, −0.7; parallel, 0. With the full k-points, and relaxed only where that promised a gain, this state lies 0.8 meV per Gd below parallel spins. This order promised next to none, so its structure is the one to which the parallel start relaxed. The gap depends on the order: in RPBE and on the same k-points, the other state, with a net moment of 3.5 μB per formula unit, has a gap that is 0.06 eV narrower. The list leaves out further states, from −0.6 up.", "Band gap (RPBE): 1.23 eV, direct, at Γ."]}, "run_times": {"this_calculation": ["RPBE single point, 16 runs (spin-polarised): from 20 s (20 atoms, 18 k-points, light settings) to 56 s (40 atoms, 8 k-points, light settings) on 4 vCPUs (Intel Xeon), summing to 8.7 min.", "RPBE single point, 5 runs (spin-polarised): from 10 s (40 atoms, 9 k-points, light settings) to 1.8 min (20 atoms, 90 k-points) on 16 vCPUs, summing to 4.1 min.", "RPBE relaxation (20 atoms, 24 k-points, spin-polarised, 6 steps): 16 s on 16 vCPUs (AMD EPYC).", "RPBE single point with band energies, 2 runs (20 atoms, 90 k-points, spin-polarised): 27 s (bands at 57 k-points) and 33 s (bands at 19 k-points) on 16 vCPUs.", "Together these used 2.0 vCPU-hours."]}}